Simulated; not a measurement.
{"material": "amorphous Zn₄₄In₃₀Ga₂₆ oxide", "nominal_atomic_percent": {"Ga": 11.4, "In": 13.16, "O": 56.14, "Zn": 19.3}, "how_its_cells_were_made": "The learned potential PET-MAD-S 1.6 cooled 6 melts of about 98 atoms (starting temperature 3100 to 3600 K) at 68 to 79 K/ps, with its pressure corrected to DFT's, to 45% of their starting temperature, and then to 300 K in a few ps. VASP, in r²SCAN+rVV10 without spin, then relaxed each glass's atoms and volume at 0 K. Springs kept the hot anions from pairing. So fast a quench leaves more disorder than a real glass has, and the composition may really crystallise or unmix.", "cell": "Number 3 of 6. One cell's values scatter about the glass's.", "atoms_in_the_cell": {"Ga": 11, "In": 13, "O": 55, "Zn": 19}, "structure": {"method": "A learned potential's quench, last relaxed in r²SCAN+rVV10 by our DFT code.", "cubic_cell_side_angstrom": 10.731, "positions_angstrom": {"Ga": [[10.67, 10.65, 2.66], [10.56, 9.34, 8.27], [7.93, 3.77, 10.51], [2.47, 8.07, 9.58], [1.45, 2.82, 2.77], [6.82, 1.04, 0.42], [9.07, 2.47, 2.08], [8.8, 3.79, 4.91], [2.85, 6.54, 6.46], [9.59, 6.75, 5.88], [6.65, 7.08, 0.61]], "In": [[1.13, 6.35, 3.23], [3.81, 9.53, 6.49], [8.52, 7.93, 3.34], [0.21, 1.3, 6.25], [10.01, 8.45, 0.51], [6.27, 0.88, 7.64], [3.09, 1.08, 4.48], [0.85, 9.2, 5.11], [0.98, 4.19, 5.92], [7.49, 8.97, 9.1], [10.37, 0.84, 10.32], [2.59, 1.52, 8.65], [7.98, 4.06, 7.67]], "O": [[8.59, 1.19, 0.82], [1.27, 2.09, 10.15], [5.6, 0.58, 1.71], [0.58, 10.14, 0.83], [7.64, 10.01, 7.36], [2.62, 8.01, 5.35], [5.46, 3.68, 3.29], [3.14, 8.02, 7.88], [6.34, 10.7, 9.76], [9.49, 2.89, 6.39], [6.61, 1.14, 5.58], [0.6, 8.02, 9.41], [2.32, 5.42, 4.82], [10.06, 0.09, 4.71], [7.1, 5.0, 9.43], [8.23, 7.62, 10.5], [9.3, 9.49, 2.25], [4.17, 0.44, 7.82], [4.05, 2.87, 5.51], [10.49, 7.58, 4.33], [5.47, 8.18, 6.53], [8.99, 4.08, 1.23], [7.9, 7.22, 5.31], [5.76, 7.88, 9.67], [7.18, 4.43, 5.63], [0.47, 4.94, 9.8], [1.57, 5.63, 7.43], [1.25, 2.5, 4.62], [0.51, 0.3, 8.17], [9.36, 9.85, 9.6], [8.32, 2.46, 3.71], [1.32, 2.76, 7.43], [2.04, 0.04, 6.01], [10.11, 5.09, 4.8], [1.27, 4.51, 2.2], [3.08, 9.48, 10.58], [2.7, 7.59, 2.4], [5.47, 8.4, 1.53], [9.29, 5.78, 7.44], [6.21, 2.9, 7.9], [5.42, 5.6, 0.82], [4.97, 6.31, 4.03], [0.03, 1.75, 2.18], [1.61, 10.17, 3.32], [8.98, 2.84, 9.25], [3.1, 2.03, 2.61], [10.42, 8.35, 6.77], [3.07, 6.47, 10.2], [7.31, 9.58, 4.02], [4.31, 10.0, 4.36], [4.5, 5.65, 6.91], [7.54, 6.54, 2.22], [10.59, 6.84, 1.64], [6.35, 2.85, 0.37], [3.7, 3.53, 9.09]], "Zn": [[6.04, 2.82, 4.98], [0.0, 6.33, 8.55], [3.92, 6.78, 1.17], [8.15, 0.55, 4.63], [3.97, 4.53, 4.32], [4.51, 3.66, 7.26], [6.14, 6.28, 5.59], [3.96, 7.99, 3.87], [4.93, 2.35, 2.04], [6.18, 5.35, 2.71], [4.99, 7.1, 8.17], [5.74, 9.83, 2.95], [7.05, 9.01, 5.83], [0.13, 3.26, 8.95], [10.63, 5.09, 0.88], [2.37, 4.91, 9.32], [2.27, 9.43, 1.62], [5.3, 4.27, 10.01], [4.98, 9.53, 10.71]]}}, "density": {"method": "The volume that VASP's r²SCAN+rVV10 gave after the learned potential's quench.", "known_error": "It was 4% from the measured density (root mean square) in 45 oxide glasses and dense films.", "g_per_cm3": 5.89}, "thermal_conductivity": {"method": "Calculated by the harmonic theory of Allen and Feldman, in r²SCAN+rVV10 without spin, by our plane-wave PAW DFT code. That relaxed the cell's atoms again at its volume, to 0.003 eV/Å, and found its force constants by perturbation theory, at 500 eV and Γ. They were interpolated to 4×4×4 wavevectors, with the long-ranged forces of the Born charges. A mode's diffusivity sums its couplings to the others by the heat flux, and we gave that sum's delta function a Gaussian's standard deviation of 1 meV, which is four spacings of the lower half of the modes. The modes have Bose–Einstein statistics, and the structure is frozen at every temperature. Anharmonicity, the long free paths of sound waves, any electrons' heat and a film's interfaces are left out.", "known_error": "It usually reads low, and it failed its check on films. For about 55 bulk oxide glasses at room temperature, it gave a median 0.8 of the measured value, and 0.65 to 1.1 for eight in ten. About a quarter of those were measured as diffusivities, which we multiplied by our own heat capacities. For 19 oxide and nitride films the median was 0.8 too, but that range was 0.5 to 1.6, and it predicted the changes between one laboratory's films no better than assuming none. In–Zn and In–Ga–Zn oxides read 0.45 to 0.75, and no oxide of Hf or Zr could be checked. Other temperatures are nearly unchecked, and the cold values can be much lower still, as Si₃N₄'s was at 100 K.", "at_300_k_w_per_m_k": 0.744, "along_x_y_and_z_at_300_k_w_per_m_k": [0.711, 0.769, 0.752], "by_temperature_w_per_m_k": {"100 K": 0.428, "150 K": 0.556, "200 K": 0.643, "250 K": 0.703, "300 K": 0.744, "400 K": 0.793, "500 K": 0.82, "600 K": 0.836}}, "dielectric_response": {"method": "Perturbation theory in r²SCAN+rVV10 by our DFT code, on a shifted 2×2×2 mesh, with the ions' part from the harmonic modes at Γ. One soft mode can dominate that part in a cell.", "known_error": "These weren't themselves checked against measurements. In 356 oxide cells both constants were a median 2% above those of a method in VASP, whose static constant erred by about 25% against measured oxides. That one was 1.6 to 1.8 times too high for five of nine films with much La or Zr, and only 0.4 to 0.6 of the four highest measured constants, those of Nb₂O₅, SrTa₂O₆, LaLuO₃ and a bismuth borate.", "electronic_dielectric_constant": 4.15, "static_dielectric_constant": 13.2, "mean_born_charges_e": {"Ga": 2.83, "In": 3.2, "O": -2.05, "Zn": 2.1}}, "run_times": ["r²SCAN+rVV10 relaxation, perturbation theory with a field and Allen–Feldman sums in our DFT code (98 atoms): 794 s on 16 vCPUs (AMD EPYC)."]}